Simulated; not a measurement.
{"formula": "Ca2Ta2O7", "space_group": "C2/m", "property": "point defect", "of": {"defect": "Cl on O's site", "site": ["O", "8j", 0.2265, 0.1588, 0.2055]}, "method": {"name": "r²SCAN supercell at one k-point, searched from several starting structures in PBEsol, relaxed in VASP, given its energies by single points in our DFT code, corrected for its size, and set against HSE06's band edges", "program": "VASP 6.6.1 for the supercells' structures, with our DFT code for their energies, our DFT code for the band edges and the permittivity, and pydefect 0.10.1 for the correction", "known_error": "Twenty donors' levels were 0.15 eV from measured ones on average, but the seven deeper than 0.1 eV were 0.4 off and the worst 1.4; formation energies were 0.5 eV off for Schottky and Frenkel pairs, nearly all in halides, and a like calculation of neutral oxygen vacancies was 0.8 eV off. All those tests but the oxygen vacancies' had VASP's energies for the supercells, and not our DFT code's. The cells weren't relaxed again in our DFT code, which would usually change the energies only slightly. A capture's relaxation and emission peak are more sensitive to that."}, "notes": ["The remaining notes are on the crystal's structure and ground state.", "In a wide-gap oxide of Ti, V, Nb, Ta, Mo or W, the gap in r²SCAN is typically 0 to 15% below the measured edge of absorption, by our tests."], "caution": "Some of these results are doubtful; see the notes after them.", "structure": {"cell": {"a": 6.709, "b": 9.698, "c": 5.514, "beta": 100.68}, "sites": [["Ca", "4g", 0, 0.3122, 0], ["Ta", "4i", 0.255, 0, 0.3906], ["O", "2c", 0, 0, 0.5], ["O", "4i", 0.4345, 0, 0.707], ["O", "8j", 0.2265, 0.1588, 0.2055]], "relaxed_in": "r²SCAN", "starting_structure": "a calculated one from the Alexandria database"}, "values": {"host_band_gap_eV": 6.25, "stable_charges": [1, 0, -1], "transition_levels": [{"charges": "+1/0", "above_valence_band_eV": 4.38, "below_conduction_band_eV": 1.87}, {"charges": "0/-1", "above_valence_band_eV": 5.42, "below_conduction_band_eV": 0.82}], "formation_energy_with_fermi_level_at_valence_band_top_eV": {"+1": -2.59, "0": 1.79, "-1": 7.21}, "formation_energy_with_fermi_level_in_mid_gap_eV": 0.53, "growth_for_these_energies": {"favours_the_defect": "most", "chemical_potentials_from_elements_at_0_K_eV": {"Cl": -2.94, "O": -4.54}, "in_equilibrium_with": ["the phases into which the crystal would decompose, in its place", "elemental Ta", "solid Ca₅Ta₄O₁₅ (structure by analogy)", "solid CaTa₂O₆ from the Materials Project", "solid CaCl₂ from the Materials Project"]}, "unpaired_electrons": {"+1": 0, "0": 1, "-1": 0}, "capture_of_a_carrier": {"charge_before": 0, "captures": "hole", "zero_phonon_line_eV": 4.38, "relaxation_energy_eV": 1.3, "mean_phonon_energy_meV": 58, "huang_rhys_factor": 22.3, "classical_barrier_to_nonradiative_capture_eV": 1.82, "emission_peak_if_radiative_eV": 3.08, "emission_width_at_300_K_eV": 0.72}}, "ground_state": {"method": "r²SCAN", "program": "our DFT code", "energy_above_hull_meV_per_atom": 58, "magnetic_order": "none"}, "notes_on_the_results": {"notes": ["Charges from +1 to −1 were calculated, in a supercell of 66 atoms whose images lie 9.7 Å apart. There, at one mean-value k-point, away from Γ, VASP relaxed 14 defect structures with PBEsol, and then, with r²SCAN, the best at each charge that the defect held. A relaxation stops, often at its first step in the second functional, once it is predicted to gain under 4 meV more in the first or 8 meV in the second, and that gain is counted. One that runs out of steps may have up to 50 meV left. The size correction (after Kumagai and Oba) uses a static permittivity of 6.7 to 14.2 by axis. Of three sites it is on the one that is lowest at a charge of +1, by 0.22 and 0.50 eV in PBEsol. Its other charges were started only there, and on another site its levels may differ.", "Aligned by the mean electrostatic potential, HSE06's valence-band top lies 0.72 eV below r²SCAN's, and its conduction-band bottom 0.41 eV above r²SCAN's, whose gap is 5.12 eV with the supercell's settings. These values leave out spin–orbit coupling, which narrows the ground state's gap by 0.05 eV. Unless it is said below, a deep level stays put while those edges move, so its depth changes by that edge's shift.", "The formation energies and levels are from single points in our DFT code with r²SCAN, at the same k-point, on the structures that VASP relaxed: the perfect cell's and the defect's at charges of +1, 0 and −1. The elements' energies are our DFT code's too, as the chemical potentials are. The structures, the spins, the orbitals that decide which states count and the relaxation that follows a capture are VASP's. So are r²SCAN's own gap and band edges above, and the energy by which the perfect crystal traps a carrier, which therefore compares only roughly with the energies here.", "At a charge of +1, it has 1 Ta at 2.38 Å, 2 Ca at 2.67 to 2.79 Å and 1 O at 2.89 Å, where O had 1 Ta at 1.84 Å, 2 Ca at 2.27 to 2.35 Å and 1 O at 2.71 Å, and lies 0.8 Å off the site. At a charge of 0, with one unpaired electron and 76% of the atoms' spin on one Ta, it has 2 Ta at 2.57 to 2.99 Å, 2 Ca at 2.72 to 2.81 Å and 6 O at 2.95 to 3.13 Å, where O had 1 Ta at 1.84 Å, 2 Ca at 2.27 to 2.35 Å and 3 O at 2.71 to 3.25 Å, and lies 1.2 Å off the site. At a charge of −1, it has 2 Ta at 2.68 to 2.82 Å, 3 Ca at 2.77 to 3.22 Å and 6 O at 2.89 to 3.23 Å, where O had 1 Ta at 1.84 Å, 2 Ca at 2.27 to 2.35 Å and 2 O at 2.71 to 2.87 Å, and lies 1.4 Å off the site.", "These energies put the crystal 49 meV per atom above its competing phases of other formulas, so it is taken as level with them, which narrows the chemical potentials' range or fixes them.", "At a charge of 0 the defect can capture a hole from the valence-band top, which frees 4.38 eV. The atoms then move, by 4.6 amu^½ Å in mass-weighted distance, and give 1.30 eV to phonons, so the emission peaks at 3.08 eV. Of that relaxation, 0.36 eV is the correction for the cell's size, mostly for the ions' polarisation beyond it. The motion and its forces are only those within the cell. By the forces that set off that motion, the phonons' mean energy is 58 meV, and so the Huang–Rhys factor is 22. That makes the band 0.65 eV wide at half its height in the cold, and 0.72 eV at 300 K. The two states' parabolas cross 1.8 eV up, which is the classical barrier to capture without light. Any error in HSE06's gap passes into these energies. Stiff modes rule the phonons' mean energy, so the Huang–Rhys factor is a lower bound. The hole is taken from its band's edge, though by this method it first traps itself in this crystal, by 0.75 eV, which would lower the zero-phonon line by as much. In our tests in GaN, this method's emission peaks were 0.15 to 0.9 eV too low.", "Cl₂ and O₂ are taken as no richer than at 1000 K and 1 bar, and all else is at 0 K. With the Fermi level less than 2.59 eV above the valence-band top its energy is below zero, so it would form until it had pushed the Fermi level back. The supercell's shape and volume were held, and the strain around this Cl reaches its images, so the formation energies may be too high or too low.", "By this method, the last electron at a charge of −1 is bound hardly more deeply, if at all, than one that traps itself in the perfect crystal, which gains 0.74 eV with its self-interaction avoided. So it may belong or pass to the host, and that charge may not be stable. Only the nearest neighbours are listed, so longer bonds may be left out. In such a compound of Ta, HSE06's gap may be too wide as well as too narrow, and the levels' depths err with it. The edges' error also passes into the formation energies of charged states, and of those with a shallow or localised carrier.", "The remaining notes are on the crystal's structure and ground state.", "The crystal lies 58 meV per atom above another structure of this formula, one built by analogy with a form of Ca₂Nb₂O₇, in space group P2_1.", "Another structure of this formula, a measured one (COD 1001177) in space group Fd-3m, lies 42 meV per atom below the crystal."]}, "run_times": {"this_property": ["Our DFT code, r²SCAN single point (11 atoms, 60 k-points): 6 s on 4 vCPUs (AMD EPYC).", "Our DFT code, HSE06 single point with band energies (11 atoms, 30 k-points, bands at 7 k-points): 57 s on 16 vCPUs (AMD EPYC).", "Our DFT code, r²SCAN single point with band energies (11 atoms, 135 k-points, bands at 4 k-points): 7 s on 4 vCPUs (AMD EPYC).", "Our DFT code, r²SCAN DFPT Γ-point phonons, permittivity and Born charges with their ground state (11 atoms, 60 k-points, further k-points of its own for the field's response): 20 s on 16 vCPUs (AMD EPYC).", "pydefect, finite-size charge corrections, 16 runs: 2 to 3 s each on 4 vCPUs, summing to 40 s.", "Our DFT code, r²SCAN single point, 4 runs (66 atoms, 1 k-point): from 20 s (charged cell) to 51 s (spin-polarised) on 4 vCPUs (Intel Xeon), summing to 2.2 min.", "Its runs, timed or not, include those on the perfect crystal, and any on an element, but not those behind its hull of competing phases."]}}